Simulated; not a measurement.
{"formula": "MnIrP", "space_group": "Pnma", "property": "Bader charges", "method": {"name": "r²SCAN, with Bader's analysis of the density", "program": "our DFT code", "known_error": "In our tests on over 100 crystals, our DFT code's and VASP's mean charges of an element differed by 0.01 e in the median, and by about 0.3 e at most, in perchlorates, where our DFT code's match a calculation with all the electrons."}, "notes": ["A Bader charge is not an oxidation state: in a salt it's usually smaller, and in an alloy it also counts how the atoms share the space.", "Our own script averages the atoms' charges, and gives any maximum of the density on a bond between two like atoms of a non-metal or metalloid to those atoms.", "Electrons between the atoms, as in an electride, count as an atom's unless the density has a maximum there.", "The values leave out spin–orbit coupling.", "The remaining notes are on the crystal's structure and ground state.", "r²SCAN can give a metal moments that are too large, or that the real one lacks, and can choose the wrong order.", "r²SCAN's large moments on Mn made several metals' volumes over 5% too large in our tests."], "structure": {"cell": {"a": 6.274, "b": 3.756, "c": 6.993}, "sites": [["Mn", "4c", 0.0287, 0.25, 0.1667], ["Ir", "4c", 0.1516, 0.25, 0.5643], ["P", "4c", 0.2639, 0.25, 0.8777]], "relaxed_in": "r²SCAN", "starting_structure": "a calculated one from the Open Quantum Materials Database"}, "values": {"mean_charges_e": {"Mn": 0.98, "Ir": -0.63, "P": -0.35}, "mean_basin_volumes_Å3": {"Mn": 10.4, "Ir": 17.3, "P": 13.6}}, "ground_state": {"method": "r²SCAN", "program": "our DFT code", "energy_above_hull_meV_per_atom": 15, "magnetic_order": "ferromagnetic"}, "run_times": {"this_property": ["Our DFT code, r²SCAN single point with Bader charges (12 atoms, 540 k-points, spin-polarised): 41 s on 16 vCPUs (AMD EPYC)."]}}